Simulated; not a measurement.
{"formula": "BaIn2Se4", "space_group": "Cccm", "property": "refractive index and optical absorption", "method": {"name": "r²SCAN+rVV10 by independent particles, moved to HSE06's gap, without excitons, local fields, phonons or spin–orbit coupling", "program": "dft", "known_error": "In our tests on 54 crystals with direct gaps over 1.2 eV, it missed the refractive index measured below the gap by 3% on average, while Abbe numbers were about a quarter too high, and absorption near the edge was often only half the measured."}, "notes": ["The onsets share the error of HSE06's gap. In our tests on 150 semiconductors to which it gave 1 to 4 eV, HSE06 missed the measured gap by 0.3 eV on average, and was up to about 1 eV too narrow in ionic ones.", "The remaining notes are on the crystal's structure and ground state.", "The gap in r²SCAN+rVV10 is typically 20 to 30% too narrow, by our tests."], "caution": "Some of these results are doubtful; see the notes after them.", "values": {"refractive_index_at_long_wavelengths": 2.43, "electronic_permittivity": 5.9, "refractive_index_at_589_nm": 2.61, "refractive_index_at_589_nm_by_polarisation": {"along a": 2.75, "along b": 2.53, "along c": 2.53}, "birefringence_at_long_wavelengths": 0.183, "birefringence_at_589_nm": 0.221, "abbe_number": 9.5, "onset_of_direct_absorption_at_1_per_μm_eV": 2.87, "onset_above_band_gap_eV": 0.05, "onset_of_direct_absorption_at_10_per_μm_eV": 3.43, "direct_absorption_at_589_nm_per_μm": 0, "efficiency_of_an_ideal_solar_cell_0.5_μm_thick_by_direct_absorption_percent": 5.9}, "structure": {"cell": {"a": 6.778, "b": 11.29, "c": 11.413}, "sites": [["Ba", "4a", 0, 0, 0.25], ["In", "8l", 0.0021, 0.2672, 0], ["Se", "8k", 0.25, 0.25, 0.1742], ["Se", "8l", 0.2275, 0.9239, 0]], "relaxed_in": "r²SCAN+rVV10", "starting_structure": "a calculated one from the Open Quantum Materials Database"}, "ground_state": {"method": "r²SCAN+rVV10", "program": "dft", "energy_above_hull_meV_per_atom": 7, "magnetic_order": "none"}, "notes_on_the_results": {"notes": ["Every transition is moved up by 0.46 eV, which makes the least direct gap 2.83 eV, as in HSE06. That is also its band gap.", "The transition across r²SCAN+rVV10's least direct gap, at Γ, is allowed: its Kane energy 2|p|²/m is 4.81 eV, as a mean over polarisations (0.00 along a, 7.0 along b and 7.4 along c). That is summed over the 2 transitions within about 0.03 eV of the lowest.", "Some polarisation reaches 1 per μm at 2.85 eV, and at 3.10 eV all of them do, a spread of 0.25 eV. By axis, it is first reached at 3.10 eV along a, 2.85 eV along b and 2.86 eV along c.", "Up to 10 eV, the mean ε₂, smoothed by 0.1 eV, has peaks of 8.5 at 4.5 eV and 9.3 at 6.0 eV.", "Sunlight (AM1.5G) offers 2.9 mA/cm² above the band gap of 2.83 eV, of which a film 500 nm thick on a mirror, with no reflection at its front, absorbs 2.5. With only the radiative loss of a perfect absorber with that gap, a film's efficiency would be 5.9%.", "Spin–orbit coupling, which is left out, narrows the least direct gap by 0.15 eV, and may move the onsets by as much. The Abbe number would be lower, with the edge so near to blue light.", "The remaining notes are on the crystal's structure and ground state.", "The crystal lies 7 meV per atom above another structure of this formula, one from the Materials Project in space group Fddd."]}, "run_times": {"this_property": ["HSE06 single point with band energies (14 atoms, 24 k-points, bands at 3 k-points): 28 s on 16 vCPUs (AMD EPYC).", "r²SCAN+rVV10 single point with independent-particle optics (14 atoms, 48 k-points, 24-point k-mesh for the optics, 186 bands, k·p interpolation between the k-points): 1.9 min on 4 vCPUs (AMD EPYC).", "r²SCAN+rVV10 single point with independent-particle optics (14 atoms, 48 k-points, 1 k-point for the optics, 38 empty bands): 47 s on 4 vCPUs (AMD EPYC).", "Together these used 18 vCPU-minutes."]}}